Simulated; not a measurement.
{"formula": "LaAuOSe", "space_group": "P4bm", "property": "elastic stiffness", "method": {"name": "r²SCAN, from the stresses under small strains with the atoms relaxed, at 0 K", "program": "dft", "known_error": "In our tests of r²SCAN on semiconductors and insulators without moments, the bulk modulus was typically 6% from the measured one (167 crystals), and the shear modulus 4%, mostly too high (57)."}, "notes": ["The values leave out spin–orbit coupling.", "The remaining notes are on the crystal's structure and ground state.", "In our tests on compounds of Rh, Ir, Pd, Pt or Au with oxygen or a halogen, the gap in r²SCAN was typically 30 to 50% narrower than HSE06's, which may itself be too wide."], "caution": "Some of these results are doubtful; see the notes after them.", "structure": {"cell": {"a": 5.825, "c": 9.503}, "sites": [["La", "2a", 0, 0, 0], ["La", "2b", 0.5, 0, 0.2564], ["Au", "4c", 0.1766, 0.6766, 0.616], ["O", "4c", 0.249, 0.749, 0.1307], ["Se", "2a", 0, 0, 0.4321], ["Se", "2b", 0.5, 0, 0.8396]], "relaxed_in": "r²SCAN", "starting_structure": "a calculated one from the Open Quantum Materials Database"}, "values": {"bulk_modulus_GPa": null, "shear_modulus_GPa": null, "young_modulus_GPa": null, "poisson_ratio": null, "elastically_stable": null, "elastic_constants_GPa": null, "density_g_per_cm3": 8.88}, "ground_state": {"method": "r²SCAN", "program": "dft", "energy_above_hull_meV_per_atom": 81, "magnetic_order": "none"}, "notes_on_the_results": {"notes": ["A strain of about 1% moves atoms by up to 1.12 Å, and that cell ends about 78 meV per atom below the relaxed crystal. So the crystal is unstable, or only a small barrier keeps it from a lower structure, and there are no reliable elastic constants. Atoms of the site Au move furthest, one of them roughly along [210], under the strain ε₂ = +1%, ε₅ = −1.5% (x along a and y in the plane of a and b).", "A linear fit to the stresses all the same gives, in GPa, C₁₁ = 161, C₁₂ = 53.4, C₁₃ = 63.6, C₃₃ = 90.4, C₄₄ = 18.5, C₆₆ = 44.0 (atoms relaxed under strains of about 1%, x along a and y in the plane of a and b). Hill's mean of those gives a bulk modulus of 83.0 GPa and a shear modulus of 28.6 GPa. These numbers may be far off, and don't count as results.", "That fit includes the lower structure's stress, so its numbers aren't this crystal's.", "The remaining notes are on the crystal's structure and ground state.", "The crystal lies 81 meV per atom above another structure of this formula, one from OQMD in space group Cmme."]}, "run_times": {"this_property": ["r²SCAN relaxation in a fixed cell for the elastic constants, 4 runs (16 atoms, 75 k-points): from 31 s (4 steps) to 2.1 min (11 steps) on 16 vCPUs (Intel Xeon), summing to 5.3 min."]}}